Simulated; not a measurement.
{"formula": "Ca3PuN4", "space_group": "C2/m", "property": "relaxed structure and formation energy", "method": {"name": "r²SCAN", "program": "our DFT code", "known_error": "On compounds of Pa to Cm in our tests, with or without rVV10, it missed over 50 measured formation enthalpies by 0.07 to 0.08 eV per atom and 147 volumes by 2.2% on average."}, "notes": ["A learned potential took the relaxation's first steps, and DFT finished it. No distortion of lower symmetry was looked for, except any that an order of spins or orbitals brings, so the crystal may be unstable against one.", "The values with spin–orbit coupling rest on a further run, with no atom moved and the spins started along c. All the others leave it out. With Pa to Cm we haven't tested the coupling's effect on the formation energy against measurement, and it can differ much between functionals and between programs.", "The hull is built from a list of measured and predicted phases of these elements, in the same method. Most of those were relaxed by a learned potential and then loosely by DFT, which in a few left the potential's cell as it was.", "In our tests the cohesive energies of Th to Cm missed by up to 1 eV per atom.", "The density takes Pu's mass number as 244.", "A label such as Ca1 counts that element's sites, in the structure's order.", "The formation energy is relative to fcc Ca, distorted δ-Pu (not its usual form, antiferromagnetic in r²SCAN, unlike the real metal) and N₂ molecules.", "A partly filled 5f shell has several states in r²SCAN, and a calculation can end in one that is up to 0.1 eV per atom above the lowest, with another gap and another ranking of the magnetic orders. An order of the 5f electrons can distort a crystal far more here than it really does: in our tests it strained a cubic one by 3.5%.", "The moments on plutonium are the spins alone, without the orbital moment, which opposes the spin and is usually as large or larger. The real moments on plutonium, and their order, may be quite different, or they may vanish.", "Plutonium has no stable isotope, so this crystal is radioactive.", "With spin–orbit coupling a gap in r²SCAN is usually too narrow, so it needn't be nearer the real one than the gap without.", "r²SCAN can choose the wrong magnetic order, or give one to a crystal that really has none."], "values": {"formation_energy_eV_per_atom": -1.27, "energy_above_hull_meV_per_atom": 0, "cohesive_energy_eV_per_atom": 4.85, "band_gap_eV": 0.28, "gap_is_direct": false, "least_direct_gap_eV": 0.94, "density_g_per_cm3": 5.98, "volume_Å3_per_atom": 14.58, "magnetic_order": "ferrimagnetic", "kind_of_order_is_decided_in_this_method": true, "net_moment_μB_per_formula_unit": 1.0, "formation_energy_with_spin_orbit_eV_per_atom": -1.315, "band_gap_with_spin_orbit_eV": 0.0, "dimensions_of_bonding": 3, "is_polar": false, "nearest_neighbours_Å": {"Pu–N": 1.97, "Ca–N": 2.42}, "neighbours": {"Ca1 and Ca2": "6 N at 2.42 to 2.51 Å [CaN₆ octahedron, angles 72 to 102°]", "Ca3": "6 N (4 at 2.43 to 2.47 and 2 at 2.84 to 2.97 Å) [CaN₆ octahedron, uneven bonds, angles 84 to 96°]", "Pu1": "6 N (2 at 1.98, 2 at 2.45 and 2 at 2.72 Å, the nearest two 180° apart) [PuN₆ octahedron, uneven bonds]", "Pu2": "6 N (2 at 1.97, 2 at 2.16 and 2 at 2.45 Å) [PuN₆ octahedron, uneven bonds]", "N1 and N2": "4 Ca at 2.42 to 2.45 Å and 2 Pu at 2.45 Å", "N3": "2 Pu at 2.16 and 2.72 Å and 4 Ca (1 at 2.46 and 3 at 2.47 Å)", "N4 and N5": "1 Pu at 1.97 to 1.98 Å and 5 Ca (4 at 2.46 to 2.51 and 1 at 2.84 to 2.97 Å)"}, "shortest_distances_of_other_pairs_Å": {"Ca–Ca": 3.42, "Ca–Pu": 3.44}, "lowest_mixture_of_other_formulas": [{"formula": "Ca4PuN5", "space_group": "I4/m", "share_of_atoms": 0.714, "formation_energy_eV_per_atom": -1.224, "structure_is_from": "Alexandria"}, {"formula": "Ca5Pu3N8", "space_group": "R-3m", "share_of_atoms": 0.286, "formation_energy_eV_per_atom": -1.355, "structure_is_from": "Alexandria"}], "energy_above_that_mixture_meV_per_atom": -9}, "structure": {"cell": {"a": 10.912, "b": 4.904, "c": 9.748, "beta": 116.52}, "sites": [["Ca", "4i", 0.2505, 0, 0.3778], ["Ca", "4i", 0.2517, 0, 0.8734], ["Ca", "4i", 0.4947, 0, 0.2482], ["Pu", "2a", 0, 0, 0], ["Pu", "2c", 0, 0, 0.5], ["N", "2b", 0, 0.5, 0], ["N", "2d", 0, 0.5, 0.5], ["N", "4i", 0, 0, 0.2789], ["N", "4i", 0.2013, 0, 0.6003], ["N", "4i", 0.2033, 0, 0.1021]], "relaxed_in": "r²SCAN", "before_relaxation": {"source": "a calculated one, made by putting other elements into a structure from the Materials Project or the Crystallography Open Database and relaxing it with the learned potential PET-OMat", "space_group": "I4/mmm", "cell": {"a": 4.877, "c": 9.889}, "sites": [["Ca", "2a", 0, 0, 0], ["Ca", "4d", 0, 0.5, 0.25], ["Pu", "2b", 0, 0, 0.5], ["N", "4c", 0, 0.5, 0], ["N", "4e", 0, 0, 0.3002]]}}, "repeats": [{"of": "relaxation and ground state", "report": ["VASP relaxed Ca₃PuN₄ again in r²SCAN, from our DFT code's structure but with its own starting spins, with VASP's own PAW files and energies of the elements. Our DFT code's values are in brackets.", "It has space group C2/m, with a = 10.920 Å (10.912 Å), b = 4.890 Å (4.904 Å), c = 9.739 Å (9.748 Å), β = 116.48° (116.52°), and no atom shifted by more than 0.006 Å within the cell.", "Formation energy: −1.289 eV per atom (−1.270).", "Volume: 14.55 Å³ per atom (14.58).", "Gap: 0.63 eV (0.28).", "Net moment: 0.00 μB per formula unit (1.00).", "Largest site moment: 2.73 μB (2.74).", "Magnetism: antiferromagnetic, with no net moment. Spins are opposed in all of the Pu1–Pu2 pairs at 4.87 Å and in all of the Pu1–Pu1 pairs at 4.89 Å. The spins form alternating (1 1 −2) layers, 3.5 Å apart. The pairs that N bridges at over 140° are Pu–N–Pu at 4.89 Å (180°), all opposed. The moments within atomic spheres, whose radii are about 0.4 of each atom's shortest bond and so grow with it, are Pu1 ±2.73, Pu2 ±1.30, N3 ±0.09, N5 ±0.17, N4 ±0.08 μB.", "This is the lowest state found from 12 collinear starts. On the structure relaxed from parallel spins, rougher runs with fewer k-points give the states these energies in meV per Pu, by the share of pairs that are opposed: this order (all of Pu1–Pu2 at 4.87 Å, all of Pu1–Pu1 at 4.89 Å, all of Pu2–Pu2 at 4.89 Å and half at 5.98 Å), −12.3; half of Pu1–Pu2 at 4.87 Å, all of Pu1–Pu1 at 4.89 Å, all of Pu2–Pu2 at 4.89 Å and half at 5.98 Å, −11.7; none of Pu1–Pu2 at 4.87 Å, all of Pu1–Pu1 at 4.89 Å, all of Pu2–Pu2 at 4.89 Å and half at 5.98 Å, −10.7; parallel, 0. With each relaxed and with the full k-points, this state lies 12.3 meV per Pu below parallel spins. The list leaves out further states, from −3.3 up."], "run_times": {"this_calculation": ["The learned potential PET-OMat, finite-difference Hessian to precondition DFT's relaxation, 2 runs: 7 s (16 atoms) and 11 s (32 atoms) on 4 vCPUs."]}}], "notes_on_the_results": {"notes": ["The crystal's relaxation began in space group I4/mmm with 8 atoms in the primitive cell, and didn't keep that symmetry.", "Through their 6 N, Ca1 and Ca2 each share edges with 8 Ca and 4 Pu, and corners with 6 Ca (Ca–N–Ca 157 to 180°). Through its 6 N, Ca3 shares edges with 8 Ca and 4 Pu, and corners with 4 Ca (Ca–N–Ca 167 to 180°) and 2 Pu. Through its 6 N, each Pu shares edges with 12 Ca, and corners with 2 Ca and 4 Pu (Pu–N–Pu 180°).", "Another structure of this formula, one built by analogy with a form of Ca₃UN₄, in space group I4/mmm, lies 2 meV per atom above the crystal, which counts as a tie, and has nearly the same volume.", "The band gap runs from the top of the valence bands at Γ in the majority spin to the bottom of the conduction bands at the zone-boundary point k = (0.5, 0.5, −0.5) in the other. The least direct gap within one spin lies at Γ. r²SCAN puts the filled 5f levels of plutonium too high and the empty ones too low, so the real gap may be much wider than r²SCAN's. Here k is in the reciprocal axes of the conventional cell.", "With spin–orbit coupling any gap is at most 0.03 eV."]}, "run_times": {"relaxation_and_ground_state": ["Our DFT code, r²SCAN single point, 10 runs: from 6 s (8 atoms, 245 k-points, light settings) to 60 s (8 atoms, 800 k-points, spin-polarised) on 4 vCPUs (Intel Xeon), summing to 3.9 min.", "Our DFT code, r²SCAN single point, 9 runs (16 atoms, spin-polarised): from 11 s (144 k-points, light settings) to 3.5 min (192 k-points) on 16 vCPUs (Intel Xeon), summing to 10 min.", "Our DFT code, r²SCAN relaxation, 6 runs (spin-polarised): from 33 s (8 atoms, 400 k-points, 5 steps) to 8.1 min (16 atoms, 98 k-points, 7 steps) on 16 vCPUs (Intel Xeon), summing to 24 min.", "Our DFT code, r²SCAN single point with band energies, 3 runs (16 atoms, spin-polarised): from 28 s (64 k-points, bands at 15 k-points) to 86 s (192 k-points, bands at 155 k-points) on 16 vCPUs (Intel Xeon), summing to 2.6 min.", "Our DFT code, r²SCAN+SOC single point with band energies (16 atoms, 64 k-points, bands at 15 k-points): 1.9 min on 16 vCPUs (Intel Xeon).", "Together these used 11 vCPU-hours."]}}